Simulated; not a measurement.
{"material": "Y₃Si₅ on 6H-SiC(0001)", "family": "contacts to silicon carbide", "design": {"semiconductor": "6H-SiC", "face": "(0001)", "contact": "Y3Si5"}, "name": "Y₃Si₅ on 6H-SiC(0001)", "semiconductor": "6H-SiC", "semiconductor_face": "(0001)", "contact": "Y3Si5", "contact_structure": "AlB₂ type with ordered vacancies", "contact_space_group": "P-62m", "spin": "none, so any magnetic order is left out", "terminating_element": null, "segregated_element": null, "method": "Periodic cells of alternating semiconductor and contact, each with two interfaces and its own orientation of the contact, which takes the strain. The learned potential PET-MAD chose each cell's endings and arrangement. Our DFT code then relaxed all but the semiconductor's middle in r²SCAN (PAW, 480 eV). A barrier joins r²SCAN's Fermi level to the bulk's HSE06 band edges through the electrostatic potential in that middle, with spin–orbit coupling in the valence edge. It is the named face's, and the interface energy is the mean of that face's and the opposite one's. The interface energy is against the bulk semiconductor and the strained contact, whose strain energy is the learned potential's, at the chemical potentials given, which are in the middle of any range that is left free, and against the pure element for any added atoms. That with no reservoir has each cell at the potentials that favour it least, of those that the two crystals allow. A relaxation has settled once its forces are under 0.12 eV/Å and the next step promises under 0.03 eV, or once they are under 0.35 eV/Å and two steps have gained under 0.03 eV.", "check_against_measurements": {"summary": "This method failed its comparison with measurements on such contacts. Against 8 published barriers of cleanly laid or reacted contacts on bare 6H-SiC, it was 0.39 eV off (root mean square), and 0.18 eV too high on average. Seven more, on oxygen-covered 3C-SiC, were 0.71 eV too low. Over all 15, the difference between two contacts was 0.51 eV off, which is worse than the 0.41 eV of predicting none, and had the right sign in only 12 of 23 pairs that differ by 0.2 eV or more. Most compounds, and interface energies, are unchecked. The calculated gaps are 0.11 to 0.14 eV under the measured ones in Hara's thesis (Kyoto University). So these values are this method's, and aren't known to be a real contact's.", "properties": {}}, "notes": ["with one cell, the barrier is that of the arrangement found, and another search could give a different one", "on this polar face the barrier is rough, as the potential's slope in the semiconductor's middle is followed in a straight line to the face", "every interface is clean and at 0 K; the search lets the outer 3 to 4 Å of each crystal mix, which for a reactive metal can take up most or all of the contact, as that may be only 11 Å thick", "the search is short and can miss the lowest arrangement, and the barriers have no image lowering or band bending", "the k-mesh is shifted to leave out the zone's centre, so states at a band's very edge aren't sampled; a negative barrier means that the Fermi level lies in the band, and its size is rough", "VASP supplied the band edges' small steps from the k-mesh to the true extrema, and the spin–orbit shift", "the search could add or remove outer atoms, so the element that meets the contact needn't be the one that usually ends this face"], "electron_barrier_eV": 0.83, "hole_barrier_eV": 2.08, "hse06_band_gap_eV": 2.91, "interface_energy_J_per_m2": 1.85, "interface_energy_with_no_reservoir_J_per_m2": 1.88, "values_are": "means over the cells", "cells_without_a_result": 0, "barrier_standard_error_eV": 0.27, "barrier_standard_error_is": "from the 0.27 eV by which such a contact's cells usually scatter", "chemical_potentials_against_the_elements_eV": {"Si": -0.36, "C": -0.36, "Y": -1.33}, "cells": [{"contact_face": "(10-10)", "contact_strains_percent": [6.2, -2.2], "area_angstrom2": 57.4, "formula": "C63Si92Y17", "electron_barrier_eV": 0.83, "hole_barrier_eV": 2.08, "interface_energy_J_per_m2": 1.85, "rough_electron_barrier_at_the_opposite_face_eV": 2.02, "k_mesh": [4, 4, 1], "largest_force_eV_per_angstrom": 0.097, "relaxation_settled": true, "thickest_mixed_layer_angstrom": 0.0, "contact_atoms": 44, "contact_atoms_over_3.6_angstrom_from_the_semiconductors": 30, "structure_from_the_learned_potential": {"lattice_angstrom": [[-1.538, 7.993, 0.0], [-6.153, -5.329, 0.0], [1.978, 6.624, 39.416]], "species": ["Si", "Si", "Y", "Y", "Si", "Si", "Si", "Si", "Y", "Y", "Si", "Si", "Y", "Si", "C", "C", "C", "C", "C", "C", "C", "Si", "Si", "Si", "Si", "Si", "Si", "Si", "C", "C", "C", "C", "C", "C", "C", "Si", "Si", "Si", "Si", "Si", "Si", "Si", "C", "C", "C", "C", "C", "C", "C", "Si", "Si", "Si", "Si", "Si", "Si", "Si", "C", "C", "C", "C", "C", "C", "C", "Si", "Si", "Si", "Si", "Si", "Si", "Si", "C", "C", "C", "C", "C", "C", "C", "Si", "Si", "Si", "Si", "Si", "Si", "Si", "C", "C", "C", "C", "C", "C", "C", "Si", "Si", "Si", "Si", "Si", "Si", "Si", "C", "C", "C", "C", "C", "C", "C", "Si", "Si", "Si", "Si", "Si", "Si", "Si", "C", "C", "C", "C", "C", "C", "C", "Si", "Si", "Si", "Si", "Si", "Si", "Si", "C", "C", "C", "C", "C", "C", "C", "Si", "Si", "Si", "Si", "Si", "Si", "Si", "Si", "Si", "Si", "Y", "Y", "Si", "Y", "Y", "Si", "Si", "Si", "Si", "Y", "Y", "Si", "Si", "Si", "Si", "Si", "Si", "Y", "Y", "Y", "Y", "Si", "Si", "Si", "Si", "Y", "Y", "Si", "Si"], "cartesian_positions_angstrom": [[-4.668, -1.144, -16.892], [-1.633, 1.508, -16.772], [-0.797, 3.804, -15.082], [-4.052, 1.093, -15.026], [-7.237, 1.478, -14.68], [-3.817, 4.122, -14.602], [-3.969, -2.086, -14.826], [-1.076, 0.75, -14.557], [-6.223, 3.61, -12.912], [-2.349, -1.173, -12.605], [-7.149, 0.639, -12.277], [-5.723, -1.411, -12.279], [-2.14, 2.557, -12.27], [-4.765, 0.812, -12.146], [-1.536, 6.207, -10.417], [-1.579, 0.889, -10.465], [-6.163, -1.768, -10.412], [-6.149, 3.55, -10.446], [-3.062, -1.774, -10.382], [-3.073, 3.528, -10.356], [-4.615, 0.887, -10.278], [-4.613, 4.433, -9.843], [-6.144, -3.595, -9.846], [-1.556, -0.865, -9.776], [-6.159, 1.827, -9.767], [-1.566, 4.433, -9.759], [-4.579, -0.916, -9.743], [-3.079, 1.772, -9.691], [-6.162, -3.551, -7.912], [-4.62, 4.438, -7.892], [-1.53, -0.886, -7.874], [-1.532, 4.444, -7.867], [-6.162, 1.782, -7.867], [-4.619, -0.897, -7.854], [-3.072, 1.769, -7.824], [-3.086, 5.323, -7.253], [-4.617, -2.679, -7.255], [-6.154, -5.318, -7.246], [-6.152, 0.006, -7.239], [-1.529, 2.664, -7.239], [-4.621, 2.675, -7.239], [-3.076, -0.012, -7.228], [-4.618, -2.669, -5.349], [-6.154, 0.002, -5.342], [-3.077, -0.006, -5.338], [-4.618, 2.665, -5.341], [-0.002, 0.004, -5.347], [-1.535, 2.666, -5.342], [-3.079, 5.33, -5.35], [-6.153, -3.552, -4.721], [-1.54, 4.443, -4.724], [-4.618, -0.892, -4.723], [-6.155, 1.778, -4.723], [-1.537, -0.89, -4.722], [-3.077, 1.776, -4.724], [-4.616, 4.441, -4.724], [-6.153, -3.553, -2.831], [-1.538, 4.441, -2.831], [-4.615, -0.888, -2.831], [-6.153, 1.776, -2.831], [-1.538, -0.888, -2.831], [-3.077, 1.776, -2.831], [-4.615, 4.441, -2.831], [-1.538, 0.888, -2.204], [-3.077, 3.553, -2.204], [-6.153, -1.776, -2.204], [-1.538, 6.217, -2.204], [-3.077, -1.776, -2.204], [-4.615, 0.888, -2.204], [-6.153, 3.553, -2.204], [-1.538, 0.888, -0.317], [-3.077, 3.553, -0.317], [-6.153, -1.776, -0.317], [-1.538, 6.217, -0.317], [-3.077, -1.776, -0.317], [-4.615, 0.888, -0.317], [-6.153, 3.553, -0.317], [-4.615, -2.664, 0.314], [-6.153, 0.0, 0.314], [-3.077, 0.0, 0.314], [-4.615, 2.664, 0.314], [0.0, 0.0, 0.314], [-1.538, 2.664, 0.314], [-3.077, 5.329, 0.314], [-4.615, -2.664, 2.206], [-6.153, 0.0, 2.206], [-3.077, 0.0, 2.206], [-4.615, 2.664, 2.206], [0.0, 0.0, 2.206], [-1.538, 2.664, 2.206], [-3.077, 5.329, 2.206], [-1.538, 0.888, 2.831], [-3.077, 3.553, 2.831], [-6.153, -1.776, 2.831], [-1.538, 6.217, 2.831], [-3.077, -1.776, 2.831], [-4.615, 0.888, 2.831], [-6.153, 3.553, 2.831], [-1.534, 0.892, 4.722], [-3.078, 3.561, 4.722], [-6.154, -1.783, 4.725], [-1.53, 6.212, 4.722], [-3.075, -1.771, 4.725], [-4.619, 0.892, 4.728], [-6.158, 3.552, 4.732], [-6.154, -3.555, 5.363], [-1.533, 4.437, 5.348], [-4.622, -0.89, 5.34], [-6.159, 1.777, 5.359], [-1.524, -0.886, 5.332], [-3.075, 1.786, 5.331], [-4.621, 4.445, 5.344], [-3.073, 1.785, 7.214], [-1.513, -0.886, 7.218], [-4.628, -0.892, 7.231], [-4.626, 4.445, 7.239], [-1.528, 4.436, 7.25], [-6.165, 1.777, 7.274], [-6.153, -3.553, 7.288], [-3.067, -0.007, 7.777], [-3.076, 5.331, 7.831], [-4.61, 2.663, 7.85], [-6.149, -0.0, 7.889], [-1.548, 2.664, 7.881], [-4.612, -2.653, 7.893], [-0.007, 0.005, 7.917], [-3.051, -0.027, 9.604], [-3.083, 5.329, 9.697], [-4.598, 2.652, 9.743], [-1.571, 2.67, 9.819], [-6.149, 0.013, 9.844], [-4.61, -2.636, 9.841], [-0.015, 0.027, 9.926], [-3.101, 1.68, 10.351], [-4.573, 4.414, 10.392], [-1.626, -0.939, 10.404], [-4.548, -0.813, 10.404], [-1.588, 4.473, 10.389], [-6.12, 1.802, 10.418], [-6.174, -3.467, 10.476], [-3.534, 0.424, 12.41], [-5.22, 2.156, 12.687], [-1.872, 4.545, 12.718], [-0.469, -0.233, 12.955], [-3.496, -2.737, 13.069], [-6.486, -2.602, 12.823], [-2.807, 2.414, 14.653], [-5.819, -0.234, 14.697], [-2.698, 5.524, 14.748], [-5.9, 2.909, 14.764], [-3.427, 0.075, 16.435], [-5.946, -3.28, 15.045], [-4.96, 5.009, 16.692], [-1.951, 7.636, 16.713], [-1.713, 4.305, 16.633], [-5.019, 1.89, 16.695], [-2.718, -0.756, 18.556], [-5.971, -3.204, 18.172], [-2.681, 5.425, 18.56], [-5.913, 2.945, 18.625], [-5.768, -0.272, 18.627], [-2.758, 2.335, 18.627], [-3.478, -2.94, 20.576], [-0.436, -0.301, 20.558], [-3.509, 0.163, 20.554], [-6.498, -2.602, 20.481], [-5.055, 1.946, 20.6], [-1.897, 4.504, 20.569], [-5.807, -0.309, 22.617], [-2.713, 2.358, 22.613], [-2.777, -0.685, 22.581], [-5.819, -3.381, 22.604]]}, "structure_relaxed_in_r2scan": {"lattice_angstrom": [[-1.538, 7.993, 0.0], [-6.153, -5.329, 0.0], [1.872, 6.699, 39.408]], "species": ["Si", "Si", "Y", "Y", "Si", "Si", "Si", "Si", "Y", "Y", "Si", "Si", "Y", "Si", "C", "C", "C", "C", "C", "C", "C", "Si", "Si", "Si", "Si", "Si", "Si", "Si", "C", "C", "C", "C", "C", "C", "C", "Si", "Si", "Si", "Si", "Si", "Si", "Si", "C", "C", "C", "C", "C", "C", "C", "Si", "Si", "Si", "Si", "Si", "Si", "Si", "C", "C", "C", "C", "C", "C", "C", "Si", "Si", "Si", "Si", "Si", "Si", "Si", "C", "C", "C", "C", "C", "C", "C", "Si", "Si", "Si", "Si", "Si", "Si", "Si", "C", "C", "C", "C", "C", "C", "C", "Si", "Si", "Si", "Si", "Si", "Si", "Si", "C", "C", "C", "C", "C", "C", "C", "Si", "Si", "Si", "Si", "Si", "Si", "Si", "C", "C", "C", "C", "C", "C", "C", "Si", "Si", "Si", "Si", "Si", "Si", "Si", "C", "C", "C", "C", "C", "C", "C", "Si", "Si", "Si", "Si", "Si", "Si", "Si", "Si", "Si", "Si", "Y", "Y", "Si", "Y", "Y", "Si", "Si", "Si", "Si", "Y", "Y", "Si", "Si", "Si", "Si", "Si", "Si", "Y", "Y", "Y", "Y", "Si", "Si", "Si", "Si", "Y", "Y", "Si", "Si"], "cartesian_positions_angstrom": [[-4.697, -1.094, -16.893], [-1.627, 1.566, -16.792], [-0.805, 3.861, -15.039], [-4.043, 1.129, -15.025], [-7.186, 1.519, -14.629], [-3.82, 4.195, -14.5], [-3.996, -2.008, -14.823], [-1.043, 0.797, -14.599], [-6.22, 3.681, -12.863], [-2.292, -1.194, -12.62], [-7.113, 0.684, -12.264], [-5.72, -1.4, -12.259], [-2.115, 2.532, -12.224], [-4.729, 0.8, -12.142], [-1.535, 6.201, -10.427], [-1.578, 0.879, -10.464], [-6.164, -1.763, -10.415], [-6.155, 3.544, -10.428], [-3.068, -1.78, -10.393], [-3.08, 3.525, -10.35], [-4.619, 0.88, -10.273], [-4.618, 4.431, -9.834], [-6.145, -3.597, -9.838], [-1.56, -0.872, -9.778], [-6.157, 1.825, -9.757], [-1.573, 4.431, -9.756], [-4.575, -0.92, -9.732], [-3.085, 1.765, -9.687], [-6.165, -3.551, -7.906], [-4.62, 4.435, -7.889], [-1.529, -0.889, -7.879], [-1.536, 4.443, -7.867], [-6.165, 1.777, -7.863], [-4.619, -0.9, -7.851], [-3.075, 1.766, -7.823], [-3.089, 5.322, -7.254], [-4.617, -2.682, -7.254], [-6.157, -5.321, -7.246], [-6.155, 0.001, -7.239], [-1.531, 2.664, -7.24], [-4.623, 2.674, -7.24], [-3.075, -0.016, -7.23], [-4.62, -2.671, -5.348], [-6.155, 0.0, -5.341], [-3.076, -0.008, -5.337], [-4.617, 2.663, -5.341], [-0.003, 0.002, -5.345], [-1.535, 2.664, -5.342], [-3.079, 5.327, -5.349], [-6.154, -3.554, -4.721], [-1.54, 4.441, -4.724], [-4.619, -0.894, -4.724], [-6.155, 1.776, -4.723], [-1.537, -0.892, -4.723], [-3.077, 1.775, -4.725], [-4.618, 4.44, -4.725], [-6.153, -3.553, -2.831], [-1.538, 4.441, -2.831], [-4.615, -0.888, -2.831], [-6.153, 1.776, -2.831], [-1.538, -0.888, -2.831], [-3.077, 1.776, -2.831], [-4.615, 4.441, -2.831], [-1.538, 0.888, -2.204], [-3.077, 3.553, -2.204], [-6.153, -1.776, -2.204], [-1.538, 6.217, -2.204], [-3.077, -1.776, -2.204], [-4.615, 0.888, -2.204], [-6.153, 3.553, -2.204], [-1.538, 0.888, -0.317], [-3.077, 3.553, -0.317], [-6.153, -1.776, -0.317], [-1.538, 6.217, -0.317], [-3.077, -1.776, -0.317], [-4.615, 0.888, -0.317], [-6.153, 3.553, -0.317], [-4.615, -2.664, 0.314], [-6.153, 0.0, 0.314], [-3.077, 0.0, 0.314], [-4.615, 2.664, 0.314], [0.0, 0.0, 0.314], [-1.538, 2.664, 0.314], [-3.077, 5.329, 0.314], [-4.615, -2.664, 2.206], [-6.153, 0.0, 2.206], [-3.077, 0.0, 2.206], [-4.615, 2.664, 2.206], [0.0, 0.0, 2.206], [-1.538, 2.664, 2.206], [-3.077, 5.329, 2.206], [-1.538, 0.888, 2.831], [-3.077, 3.553, 2.831], [-6.153, -1.776, 2.831], [-1.538, 6.217, 2.831], [-3.077, -1.776, 2.831], [-4.615, 0.888, 2.831], [-6.153, 3.553, 2.831], [-1.532, 0.893, 4.722], [-3.075, 3.561, 4.723], [-6.152, -1.781, 4.722], [-1.53, 6.214, 4.72], [-3.074, -1.771, 4.726], [-4.616, 0.892, 4.728], [-6.154, 3.553, 4.731], [-6.15, -3.552, 5.358], [-1.529, 4.439, 5.346], [-4.62, -0.888, 5.34], [-6.156, 1.777, 5.356], [-1.521, -0.886, 5.331], [-3.072, 1.785, 5.334], [-4.618, 4.446, 5.347], [-3.069, 1.786, 7.216], [-1.507, -0.886, 7.211], [-4.62, -0.886, 7.23], [-4.62, 4.447, 7.239], [-1.523, 4.439, 7.246], [-6.157, 1.781, 7.268], [-6.149, -3.546, 7.275], [-3.056, -0.008, 7.783], [-3.071, 5.332, 7.838], [-4.603, 2.667, 7.861], [-6.146, 0.005, 7.889], [-1.545, 2.666, 7.88], [-4.607, -2.648, 7.893], [0.001, 0.013, 7.904], [-3.039, -0.03, 9.608], [-3.075, 5.324, 9.695], [-4.592, 2.649, 9.749], [-1.569, 2.668, 9.815], [-6.152, 0.013, 9.839], [-4.606, -2.631, 9.828], [-0.005, 0.034, 9.888], [-3.094, 1.674, 10.356], [-4.571, 4.418, 10.441], [-1.6, -0.943, 10.416], [-4.542, -0.811, 10.394], [-1.588, 4.47, 10.387], [-6.122, 1.81, 10.412], [-6.164, -3.473, 10.455], [-3.565, 0.371, 12.415], [-5.334, 1.975, 12.714], [-1.919, 4.46, 12.741], [-0.542, -0.264, 13.034], [-3.477, -2.793, 13.095], [-6.463, -2.637, 12.826], [-2.807, 2.386, 14.661], [-5.845, -0.252, 14.724], [-2.693, 5.5, 14.777], [-5.851, 2.883, 14.758], [-3.393, 0.011, 16.401], [-5.933, -3.346, 15.013], [-4.944, 4.955, 16.717], [-1.909, 7.595, 16.737], [-1.772, 4.332, 16.671], [-5.0, 1.826, 16.691], [-2.711, -0.787, 18.532], [-5.893, -3.332, 18.373], [-2.688, 5.418, 18.573], [-5.857, 2.862, 18.643], [-5.771, -0.295, 18.655], [-2.757, 2.323, 18.668], [-3.539, -2.92, 20.562], [-0.453, -0.284, 20.536], [-3.511, 0.141, 20.516], [-6.55, -2.563, 20.553], [-5.049, 1.928, 20.666], [-1.953, 4.545, 20.611], [-5.91, -0.187, 22.653], [-2.823, 2.463, 22.656], [-2.869, -0.566, 22.63], [-5.937, -3.237, 22.716]]}}], "run_times": ["structure search with the learned potential PET-MAD (172 atoms): 988 s on 16 vCPUs (AMD EPYC).", "r²SCAN relaxation in our DFT code (172 atoms): 113 s on 16 vCPUs (AMD EPYC).", "r²SCAN single point in our DFT code (172 atoms): 308 s on 16 vCPUs (AMD EPYC)."]}